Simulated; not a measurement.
{"formula": "KNa4CuO2Se", "space_group": "P4/mmm", "property": "spin–orbit splittings at the band edges", "method": {"name": "r²SCAN with spin–orbit coupling", "program": "dft", "known_error": "In our tests on 11 semiconductors with no atom heavier than tellurium, r²SCAN's split-off energies were typically 5% under the measured ones (in Carrier and Wei, arXiv:cond-mat/0403409), while its gaps are usually too narrow, and its spin splittings have had only one test against measurement (Sakano et al., arXiv:1205.3005)."}, "notes": ["The bands, and so the gap, were made self-consistent with spin–orbit coupling, with no atom moved.", "The crystal has an inversion, which with time reversal keeps every level twofold, so no band's spins are split.", "The remaining notes are on the crystal's structure and ground state.", "r²SCAN binds monovalent Cu in oxides too weakly against divalent Cu and the metal, by about 0.1 eV for each Cu atom in our test against measurement. So it makes Cu₂O unstable against CuO and Cu, though the real one is stable.", "r²SCAN puts Cu's and Ag's filled d levels too high, so such a compound's gap is typically 0.6 to 1.1 eV too narrow, and can close."], "structure": {"cell": {"a": 4.623, "c": 8.712}, "sites": [["K", "1a", 0, 0, 0], ["Na", "4i", 0, 0.5, 0.2541], ["Cu", "1b", 0, 0, 0.5], ["O", "2g", 0, 0, 0.2956], ["Se", "1c", 0.5, 0.5, 0]], "relaxed_in": "r²SCAN", "starting_structure": "a calculated one from the Open Quantum Materials Database"}, "values": {"r²SCAN_gap_without_the_coupling_eV": 1.9, "r²SCAN_gap_with_the_coupling_eV": 1.85, "valence_top_at": "Z", "conduction_bottom_at": "Γ", "valence_spin_splitting_meV": 0, "valence_spin_splitting_coefficient_α_eV_Å": 0, "conduction_spin_splitting_meV": 0, "conduction_spin_splitting_coefficient_α_eV_Å": 0}, "ground_state": {"method": "r²SCAN", "program": "dft", "energy_above_hull_meV_per_atom": 20, "magnetic_order": "none"}, "notes_on_the_results": {"notes": ["Without the coupling, neither edge is a threefold level that lies clear of the other bands, so no split-off energy is given."]}, "run_times": {"this_property": ["r²SCAN+SOC single point with band energies (9 atoms, 75 k-points, with a search for the band edges over many further k-points): 11 s on 16 vCPUs (Intel Xeon)."]}}